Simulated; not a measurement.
{"film": "amorphous In–Ga–Zn oxide (In:Ga:Zn = 5:1:6)", "defect": "one added H", "method": "Plane-wave PAW DFT in VASP 6.6.1, with the potentials In_d, Ga_d_GW, Zn, O and H, at 450 eV, in a periodic amorphous cell of about 72 metal atoms, made self-consistent at the one k-point (¼, ¼, ¼). Each run begins with a rough one in PBEsol, which in a charged cell gives a BRMIX warning, as it starts from neutral atoms. Every run is a single point at a structure that r²SCAN relaxed in our DFT code, in a cell that a learned potential had quenched. A defect's structure is a minimum from a search about one site. It needn't be the lowest there, nor its charge the stable one. The cell has one defect for about 100 O, and a uniform background cancels any charge. Its O are matched to the perfect film's by the least movement, which also names any vacant site, and a distance from the defect is from the nearest of that site and its H. r²SCAN and LAK are meta-GGAs, and HSE06 is a screened hybrid. A shift is a core electron's binding energy, as XPS sees it, less its element's mean in the perfect cell. An initial-state shift has no hole, and is that of the depth of r²SCAN's 1s level, for the metals too. A shift with the hole comes from the cost in total energy of taking an electron from one atom's O 1s, In 3d, Ga 2p or Zn 2p shell and out of the cell, while the valence electrons relax, without spin, and the atoms and the other core electrons are held. That cost less the 1s level's depth is set against its mean over eight O, or two atoms of that metal, drawn at random from the perfect cell, and the difference is added to the initial-state shift. A defect's cell is aligned with the perfect one on the levels of the half of the atoms that lie furthest from the defect. The atoms described are any hydroxyl's O, the nearest metal to any H on metal and, where electrons are trapped, the nearby metal or pair of metals whose spheres gain most s electrons in r²SCAN. Beside an H, those must also match the metals that hold the electrons in our DFT code. If that leaves no O or no metal, the most changed one is added, which is that within 4 Å whose 1s level the defect moves most, up or down. In, Ga and Zn count as bonded to O within 2.65, 2.35 and 2.5 Å, and to H within 2.45, 2.2 and 2.25, and H to O within 1.3.", "film's_making": "The film is modelled by 7 cubic, periodic and stoichiometric cells of 162 atoms, with no surface and no hydrogen of their own. A learned potential cooled each from a melt, at 10 K/ps from 1,900 to 700 K, at no pressure. 1 more of this film's cells was dropped for beginning to crystallise. r²SCAN relaxed the cells to zero pressure, though a cube keeps a shear stress of about 1 GPa, and aged them: it put a vacancy (neutral, and +2) or a proton at each O, or a hydride beside each metal atom, relaxed, undid that and relaxed again, and kept any form that was over 0.04 eV lower with no O–O or metal–metal bond. A wider search can still find lower ones. A sputtered or ALD film isn't made so, and its structure may differ.", "known_errors": "An initial-state shift can have the wrong sign beside a defect: in our first 450 or so defects, r²SCAN's hole added 0.4 to 1.0 eV at a hydroxyl, and took 0.3 to 1.0 eV from a metal with trapped electrons, 0.2 ± 0.1 from a hydride's metal and 0.1 ± 0.2 from an O beside a vacancy. Beside a charged defect that was alone, with no free carriers, the shifts would be roughly 0.2 eV higher for each positive charge and lower for each negative one, which can be 100% of them, and that isn't added. The few drawn atoms leave the zero of the shifts with a hole unsure by about 0.04 eV, or 8% of a shift of 0.5 eV. In five defects' cells, a cutoff of 600 eV or four k-points moved r²SCAN's shifts by at most 0.01 eV, or 2% of their mean size. Between gases, such shifts were within about 5% of those of PySCF with all electrons, though each metal had only two or three gases. No larger cell was tried, and no second code has repeated a film.", "lab_check": "Against hydroxyls' measured O 1s shifts in eight crystalline hydroxides and oxyhydroxides, r²SCAN's were 14% (0.16 eV) off on average, mostly too small, which passes our bar of 25%. LAK's and HSE06's were 12% off. In amorphous InGaZnO₄, ZnGa₂O₄ and ZnAl₂O₄, seven separations of O 1s from a metal's line, less the same in that metal's own oxide, were 92% (0.23 eV) off in r²SCAN, which misses that bar, though the sources themselves scatter by 0.1 to 0.3 eV. The shifts of metal–metal bonds in GaSe and InSe had the right sign and were 33% too small, but are too few for a test. No shift at a vacancy or a hydride was checked.", "series": "XPS shifts: added H atoms in amorphous In–Ga–Zn oxide (In:Ga:Zn = 5:1:6)", "cell": {"name": "cell 7, site 139, from a later search", "atoms_with_no_defect": "In30 Ga6 Zn36 O90", "side_Å": 12.73, "film's_density_g/cm³": 6.14}, "charge": "+1", "hydrogen_is": "a hydroxyl", "atoms_within_4_Å_of_the_defect_or_described_below,_by_their_numbers_in_this_cell,_xyz_in_Å": "H 162: 0.00 0.00 0.00; O 90: -0.49 -0.34 -0.77; O 128: 1.58 0.80 0.97; O 111: -1.68 -0.87 1.84; In 24: -2.58 -0.60 -0.04; Zn 70: 1.74 2.03 -0.56; In 8: 1.44 -1.30 -2.00; In 25: -0.49 1.13 -2.53; O 77: 1.75 0.83 -2.14; O 146: -0.11 2.67 -1.09; Ga 33: 0.60 1.55 2.36; O 140: -1.14 1.97 2.01; Ga 31: 2.75 -0.59 1.21; Zn 58: -1.53 2.67 0.23; O 85: 2.56 -1.77 -0.25; In 10: -0.24 -2.07 2.68; O 139: -3.03 1.57 -0.40; O 76: -0.28 -0.83 -3.34; O 97: 1.95 -1.71 2.47; O 110: 0.14 -3.46 1.15; Zn 41: -2.50 0.81 2.77; O 72: 0.62 0.41 3.77; O 130: -3.15 -1.19 -1.89", "atoms": [{"line": "O 1s of atom 90", "is": "a hydroxyl's O", "neighbours_(and_how_many_O_each_metal_has)": "In at 2.23 Å (6 O), In at 2.30 Å (6 O), In at 2.48 Å (6 O); H at 0.974 Å", "from_the_defect_Å": 0.97, "in_the_perfect_film": "Zn at 2.04 Å (4 O), In at 2.11 Å (6 O), In at 2.30 Å (6 O), In at 2.36 Å (6 O)", "moved_from_there_Å": 0.63, "initial-state_shift_in_r²SCAN_eV": 0.71, "of_which_the_change_from_the_perfect_film_eV": 0.94, "shift_with_the_hole_eV": {"r²SCAN": 1.47, "LAK": 1.65, "HSE06": 1.49}}, {"line": "Zn 2p of atom 41", "is": "the most changed metal within 4 Å", "neighbours": "O at 1.95, 2.01, 2.08, 2.09 and 2.33 Å; nearest metal Zn at 2.83 Å", "from_the_defect_Å": 3.82, "in_the_perfect_film": "O at 2.02, 2.03, 2.09, 2.10 and 2.13 Å; nearest metal In at 2.99 Å", "moved_from_there_Å": 0.38, "initial-state_shift_in_r²SCAN_eV": 0.09, "of_which_the_change_from_the_perfect_film_eV": 0.3, "shift_with_the_hole_eV": {"r²SCAN": 0.19, "LAK": 0.23, "HSE06": 0.16}}], "other_atoms_within_4_Å": {"columns": "the atom (and its neighbours), its distance from the defect in Å, its initial-state shift in r²SCAN, and the change in that from the perfect film, in eV", "rows": ["O 128 (Ga2Zn) 2.02 0.68 0.28", "O 111 (In3Zn) 2.64 -0.09 0.23", "In 24 (6 O) 2.65 0.17 0.16", "Zn 70 (4 O) 2.73 -0.03 0.11", "In 8 (6 O) 2.78 -0.06 0.08", "In 25 (6 O) 2.81 -0.16 -0.08", "O 77 (In3Zn) 2.89 0.10 0.02", "O 146 (InZn3) 2.89 0.26 0.03", "Ga 33 (4 O) 2.89 -0.15 -0.01", "O 140 (GaZn2) 3.04 -0.12 0.02", "Ga 31 (4 O) 3.06 0.43 0.06", "Zn 58 (4 O) 3.08 -0.18 -0.09", "O 85 (In3Ga) 3.12 0.42 0.06", "In 10 (5 O, was 6 O) 3.39 0.08 -0.07", "O 139 (InGaZn2) 3.44 0.53 0.38", "O 76 (In3Zn) 3.45 0.55 0.58", "O 97 (In3Ga) 3.58 0.47 -0.04", "O 110 (In3) 3.65 -0.09 0.02", "O 72 (InGaZn, was In2GaZn) 3.84 -0.03 -0.14", "O 130 (InZn2, was InGaZn2) 3.86 -0.10 -0.81"]}, "initial-state_shifts_in_r²SCAN_of_the_cell's_89_O_other_than_a_hydroxyl's": {"mean_change_from_the_perfect_film_of_the_12_within_4_Å_eV": 0.05, "greatest_eV": {"here": 0.74, "at_the_same_sites_in_the_perfect_film": 0.75}, "number_over_+0.8_eV": {"here": 0, "at_the_same_sites_in_the_perfect_film": 0}}, "rough_addition_to_the_shifts_beside_the_defect_if_it_were_alone,_with_no_background_or_free_carriers,_as_a_point_charge_in_the_film's_calculated_static_permittivity_eV": 0.19, "mean_seconds_for_one_hole_on_16_vCPUs,_with_the_last_two_starting_from_r²SCAN's_orbitals": {"the start in PBEsol": 167, "r²SCAN": 250, "LAK": 306, "HSE06": 2084}, "run_times": ["r²SCAN ground state, with core levels and field gradients, in VASP, 2 runs (162 to 163 atoms): 623 to 646 s each on 16 vCPUs (AMD EPYC, Intel Xeon).", "single points with a core hole in r²SCAN, then LAK, then HSE06, in VASP, 2 runs (163 atoms): 2,487 to 3,130 s each on 16 vCPUs (AMD EPYC, Intel Xeon).", "LAK ground state, with core levels and field gradients, in VASP (163 atoms): 729 s on 16 vCPUs (AMD EPYC).", "HSE06 ground state, with core levels and field gradients, in VASP (163 atoms): 2,821 s on 16 vCPUs (AMD EPYC)."]}